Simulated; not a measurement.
{"formula": "Ta2GaC", "space_group": "R3m", "property": "Bader charges", "method": {"name": "r²SCAN, with Bader's analysis of the density", "program": "our DFT code", "known_error": "In our tests on over 100 crystals, our DFT code's and VASP's mean charges of an element differed by 0.01 e in the median, and by about 0.3 e at most, in perchlorates, where our DFT code's match a calculation with all the electrons."}, "notes": ["Sites are numbered by element in the order of the structure's list, and are given only where an element's atoms differ by 0.05 e or more.", "A Bader charge is not an oxidation state: in a salt it's usually smaller, and in an alloy it also counts how the atoms share the space.", "Our own script averages the atoms' charges, and gives any maximum of the density on a bond between two like atoms of a non-metal or metalloid to those atoms.", "Electrons between the atoms, as in an electride, count as an atom's unless the density has a maximum there.", "The values leave out spin–orbit coupling."], "structure": {"cell": {"a": 3.087, "c": 20.558}, "sites": [["Ta", "3a", 0, 0, 0], ["Ta", "3a", 0, 0, 0.2117], ["Ga", "3a", 0, 0, 0.4382], ["C", "3a", 0, 0, 0.6061]], "relaxed_in": "r²SCAN", "starting_structure": "a calculated one from the Alexandria database"}, "values": {"mean_charges_e": {"Ta": 1.29, "Ga": -0.63, "C": -1.96}, "charges_of_unlike_sites_e": {"Ta1": 1.33, "Ta2": 1.26}, "mean_basin_volumes_Å3": {"Ta": 13.9, "Ga": 18.1, "C": 10.7}}, "ground_state": {"method": "r²SCAN", "program": "our DFT code", "energy_above_hull_meV_per_atom": 0, "magnetic_order": "none"}, "run_times": {"this_property": ["Our DFT code, r²SCAN single point with Bader charges (4 atoms, 4,624 k-points): 33 s on 4 vCPUs (AMD EPYC)."]}}